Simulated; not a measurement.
{"formula": "MnFeSe2", "space_group": "P-4m2", "property": "magnetic ground state among collinear orders", "method": {"name": "r²SCAN+rVV10", "program": "dft", "known_error": "On insulators without a U in our tests, it told rightly whether a magnet has a net moment or is an antiferromagnet in 124 of 135, missed measured ordered moments by 0.4 μB on average, and gave an order to 9 of 22 that really have none. Its competing phases and elements may have used any of our builds. Put on one zero, their energies agreed within 0.13 meV per atom in nine of ten, but about one magnetic run in fifty ended in another state."}, "notes": ["The moments are spins alone, and a site's is that within a sphere whose radius is about 0.4 of its atom's shortest bond.", "r²SCAN's large moments can open a gap in a chalcogenide or pnictide of Fe, Co or Ni that is really a metal, as FeSe is, though a real gap may also be over twice as wide."], "caution": "Some of these results are doubtful; see the notes after them.", "values": {"magnetic_order": "antiferromagnetic", "kind_of_order_is_decided_in_this_method": true, "net_moment_μB_per_formula_unit": 0.0, "site_moments_μB": {"Mn": [3.78, -3.78], "Fe": [3.16, -3.16], "Se": [0.06, -0.06, 0.0]}, "list_of_orders": [{"order": "the ground state's order (spins opposed in 3/4 of the Fe–Mn pairs at 2.83 Å and all of the Mn–Mn pairs at 5.51 Å)", "energy_meV_per_magnetic_atom": -401}, {"order": "spins opposed in all of the Fe–Mn pairs at 2.83 Å and all of the Mn–Mn pairs at 5.51 Å", "energy_meV_per_magnetic_atom": -389}, {"order": "Fe opposed to Mn (spins opposed in all of the Fe–Mn pairs at 2.83 Å and none of the Mn–Mn pairs at 5.51 Å)", "energy_meV_per_magnetic_atom": -389}, {"order": "parallel spins", "energy_meV_per_magnetic_atom": 0}]}, "structure": {"cell": {"a": 3.998, "c": 5.512}, "sites": [["Mn", "1a", 0, 0, 0], ["Fe", "1b", 0.5, 0.5, 0], ["Se", "2g", 0, 0.5, 0.2641]], "relaxed_in": "r²SCAN+rVV10", "starting_structure": "a calculated one from the Alexandria database"}, "ground_state": {"method": "r²SCAN+rVV10", "program": "dft", "energy_above_hull_meV_per_atom": 87}, "notes_on_the_results": {"notes": ["By their coarse meshes of k-points, the list's energies can be several meV off.", "The crystal's relaxation moved far from the starting structure.", "Spins are opposed in 3/4 of the Fe–Mn pairs at 2.83 Å and in half of the Fe–Fe pairs at 4.00 Å.", "This is the lowest state found from 32 collinear starts. The list's distances and energies, per Mn or Fe atom, are from rougher runs with fewer k-points, on one structure close to the final one. With the two compared states relaxed and with the full k-points, this state lies 368 meV per Mn or Fe atom below parallel spins. The list leaves out further states, from −358 up. In the list, the state at 0 is a metal.", "In its magnetic order, a distortion strains the crystal by up to 1.7% and shifts atoms by up to 0.07 Å, which is averaged out in the structure that is given. Before that averaging, Mn has 4 Se (2 at 2.45 and 2 at 2.50 Å)."]}}